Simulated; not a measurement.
{"material": "amorphous SiO₂/largely crystalline HfO₂ with an oxide layer of 50% Be and 50% V, at 10.9×10¹⁴ cations/cm²", "family": "thinner and thicker dipole layers between amorphous silica and largely crystalline hafnia", "design": {"dopant": "V", "codopant": "Be", "share": 50, "cations": 12}, "added_cations_1e14_per_cm2": {"Be": 5.44, "V": 5.44}, "method": "Learned potentials made this structure. NEP89 quenched the two films, and PET-MAD relaxed them, and then, with every mass set to 25 u, melted the middle of the stack at 5000 K, held it at 3200 K for 4.5 ps, cooled it to 1400 K in 9 ps and then to 100 K, and relaxed it. r²SCAN at 500 eV (PAW, Γ point, dipole correction) then relaxed it for up to 12 steps, towards 0.12 eV/Å. Atoms tagged 0 stayed where the potentials put them, and those tagged 2 moved as one body. The undoped stacks' and crystalline oxides' values were calculated beforehand in the DFT code, with the same PAW files. A threshold shift is the vacuum step of a blank, which is the same stack with a layer of HfO₂, less this stack's. The blank's layer has as many cations as this one. What HSE06 adds to the blank is taken from a blank with eight. No cell was tested for whether bonds still join the silica to the hafnia.", "check_against_measurements": "At this dose the method failed its check. With La, Al and Y, mean shifts from the blank were 0.37 V off, where predicting no shift gives 0.29, though the three came out in the measured order. From the stack with no layer, which wasn't the check's zero, they were 0.20 V off. The measured values were interpolated or scaled from other doses, and the other elements and quantities are unchecked at this one. No measured shift was compared for Be. No measured shift was compared for V.", "limits": "There is no silicon channel, gate metal or fixed charge, and the layer was put at the interface by hand. The potentials have no explicit long-range electrostatics. PET-MAD's energies favour large dipoles more than r²SCAN's do, so it probably exaggerates differences between layers. The slab's free faces can set its gap. The melt's height is fixed by an assumed volume for each oxide, which the added thickness mostly repeats.", "note": "This is one small glass. Its step scatters from glass to glass by 0.6 to 1.2 V, depending on the layer, so only the mean of many is a prediction. A state's shares are as the DFT code divides it among the atoms, and another division would give other shares.", "zero_of_the_shifts": "The blank only adds HfO₂ to HfO₂, which should shift nothing, yet its vacuum step lies 0.41 ± 0.05 V from that of the stack with no layer, for an unknown cause. So the zero of these shifts is unsure by about that much, and those from the blank were mostly more negative than the measured ones. This layer's mean shift is negative from the blank and positive from the stack with no layer, so the calculation doesn't show which way it moves a threshold.", "threshold_shift_of_all_cells_V": {"mean": -0.042, "standard_error": 0.078, "cells": 124, "mean_from_the_stack_with_no_layer": 0.357}, "r2SCAN": {"vacuum_step_hafnia_less_silica_eV": -0.608, "slab_gap_eV": 2.291, "highest_filled_state_shares": {"Si": 0.0, "O": 0.94, "Hf": 0.06, "V": 0.0, "Be": 0.0}, "lowest_empty_state_shares": {"Si": 0.0, "O": 0.27, "Hf": 0.05, "V": 0.68, "Be": 0.0}, "threshold_shift_V": -0.707, "largest_force_left_eV_per_angstrom": 0.104, "dopants": {"Be": {"effective_coordination_number": 3.49, "oxygen_bond_angstrom": 1.603, "share_of_its_oxygens_on_Si": 0.32, "share_of_its_oxygens_on_Hf": 0.47}, "V": {"effective_coordination_number": 3.67, "oxygen_bond_angstrom": 1.701, "share_of_its_oxygens_on_Si": 0.17, "share_of_its_oxygens_on_Hf": 0.52}}, "Si_O_Si_bridges": 43, "oxygens_on_one_Si": 10, "O_O_bonds": 0}, "structure_from_the_learned_potentials": {"cell_angstrom": [10.5, 10.5, 30.0], "elements": "Si Si Si Si O Si O O O O O O O O Si O Si O O O O Si Si O Si O Si Si O Si O Si O O Si O O Si Si O Si O O O Si O Si O O O O O O O O Si O O O Si O O O O O O Si O O O Si O O O O Hf Hf Hf O O Hf O Hf O Hf O O Hf O O Hf Hf O O Hf Hf O O Hf Hf O O O O Hf O O Hf O Hf O O Hf O O O O O O O Hf O O O O Hf Hf O O O O O Hf Hf O O O O O O O O Hf Hf O O O V Be Be O O O O O O O O V V O Be V O O O O V O Be O Be O O V Be O", "tags": "101101010100101010011001100100000010100100011100110111110010110101011110122222222111122111122121111111221112212121212212111211212211122212122222111111111111111111111111111111111", "positions_angstrom": [[4.669, 1.226, 11.064], [0.029, 0.477, 6.294], [4.29, 1.201, 14.023], [2.134, 2.162, 10.028], [0.359, 4.674, 5.655], [10.022, 3.395, 10.877], [9.82, 3.483, 7.677], [8.12, 0.97, 12.124], [0.684, 6.24, 7.865], [7.047, 9.005, 11.794], [0.181, 1.954, 5.643], [3.672, 9.9, 7.946], [1.487, 8.303, 12.016], [10.15, 7.222, 5.666], [4.493, 3.84, 9.592], [7.643, 7.976, 5.744], [10.328, 6.053, 9.255], [6.54, 6.491, 7.542], [8.519, 3.264, 5.374], [5.195, 2.683, 10.494], [9.248, 7.485, 18.382], [5.299, 6.483, 8.554], [2.772, 0.63, 7.345], [3.685, 9.456, 17.043], [8.271, 10.024, 11.41], [7.267, 3.893, 7.596], [9.726, 9.904, 8.815], [2.872, 9.446, 15.675], [4.418, 3.445, 8.045], [9.18, 8.419, 6.17], [9.658, 9.838, 5.495], [4.358, 3.107, 6.475], [4.987, 6.878, 5.463], [2.139, 1.494, 8.573], [8.892, 1.907, 13.243], [1.559, 10.446, 6.503], [5.145, 0.04, 10.061], [0.732, 6.16, 6.235], [6.57, 6.749, 5.954], [5.301, 8.008, 9.13], [3.713, 6.039, 6.126], [9.44, 8.628, 7.79], [3.912, 6.239, 7.73], [2.851, 3.715, 10.038], [4.338, 9.309, 9.323], [4.469, 8.128, 20.088], [8.556, 4.02, 8.551], [9.779, 0.637, 7.739], [5.085, 0.961, 12.601], [0.757, 0.292, 21.043], [2.232, 6.563, 5.733], [0.622, 2.268, 10.524], [5.272, 5.269, 9.675], [2.663, 6.28, 10.757], [8.667, 3.263, 9.971], [0.297, 8.636, 11.008], [7.074, 5.351, 5.303], [8.817, 5.601, 8.874], [9.554, 3.153, 12.394], [9.993, 3.36, 6.066], [4.073, 7.862, 12.484], [3.036, 1.288, 11.022], [3.708, 4.437, 5.778], [0.524, 9.678, 9.748], [3.584, 1.677, 6.386], [8.937, 10.16, 16.757], [7.146, 3.866, 5.972], [2.829, 1.575, 16.164], [3.121, 8.808, 10.215], [8.446, 10.148, 9.797], [2.918, 7.713, 11.41], [5.812, 2.971, 5.741], [9.438, 5.046, 19.233], [0.684, 6.676, 24.644], [7.688, 6.676, 24.637], [4.187, 0.057, 23.166], [5.936, 2.722, 24.267], [7.687, 0.059, 23.168], [5.937, 4.192, 22.874], [9.439, 6.721, 22.681], [9.436, 2.721, 24.273], [7.6, 0.194, 21.018], [3.964, 9.823, 18.966], [8.883, 2.414, 18.768], [9.954, 9.76, 15.134], [5.938, 6.72, 22.681], [9.438, 4.192, 22.883], [4.306, 4.746, 19.156], [7.122, 9.246, 18.821], [7.832, 7.991, 20.765], [6.602, 6.306, 15.698], [7.687, 5.307, 23.164], [7.683, 3.869, 24.694], [0.776, 5.552, 21.0], [0.687, 5.309, 23.169], [7.676, 3.9, 19.32], [4.305, 5.673, 21.021], [3.08, 5.102, 14.969], [0.932, 4.441, 19.189], [2.235, 1.698, 20.636], [5.773, 4.342, 15.226], [6.108, 5.755, 18.923], [2.434, 1.472, 22.684], [2.436, 9.445, 22.883], [9.371, 1.429, 20.386], [0.414, 7.989, 20.746], [0.492, 2.767, 20.407], [0.685, 0.059, 23.17], [5.939, 1.469, 22.684], [6.068, 6.933, 20.577], [2.433, 6.723, 22.686], [2.845, 3.45, 19.797], [4.187, 5.308, 23.165], [3.318, 2.452, 13.752], [4.188, 6.674, 24.639], [9.983, 7.622, 15.778], [9.436, 9.444, 22.878], [4.188, 3.867, 24.692], [4.088, 0.572, 21.034], [5.938, 9.441, 22.877], [5.976, 1.482, 20.537], [5.512, 0.566, 18.896], [7.648, 5.449, 21.027], [0.686, 1.427, 24.644], [7.152, 6.608, 13.783], [9.405, 6.658, 20.554], [2.437, 2.721, 24.27], [9.518, 9.943, 19.545], [7.685, 9.118, 24.694], [0.684, 9.119, 24.695], [2.498, 5.922, 19.034], [9.866, 0.926, 14.063], [2.365, 7.249, 20.538], [2.436, 7.972, 24.271], [4.187, 9.116, 24.693], [0.687, 3.869, 24.697], [2.719, 1.034, 18.765], [7.687, 1.426, 24.643], [4.682, 6.272, 16.305], [4.186, 1.425, 24.638], [2.437, 4.194, 22.88], [9.436, 1.472, 22.687], [5.937, 7.97, 24.267], [9.436, 7.97, 24.267], [7.238, 7.986, 16.61], [0.557, 5.587, 17.26], [7.007, 2.924, 17.062], [8.223, 8.862, 17.682], [8.098, 9.449, 20.17], [4.297, 4.692, 15.99], [5.64, 8.629, 14.38], [7.868, 2.594, 14.318], [5.629, 3.274, 19.646], [7.731, 2.693, 20.906], [1.318, 9.792, 15.698], [9.646, 9.294, 11.931], [5.401, 1.558, 15.176], [3.94, 3.817, 17.285], [6.98, 8.301, 13.437], [6.585, 2.82, 15.506], [8.254, 9.053, 14.176], [4.132, 8.546, 13.819], [9.688, 6.434, 16.931], [0.326, 4.797, 10.31], [3.613, 10.231, 14.366], [1.226, 3.072, 17.636], [10.271, 7.306, 10.238], [2.197, 3.845, 13.979], [2.123, 9.057, 19.573], [0.538, 9.438, 20.087], [3.084, 7.97, 14.956], [3.429, 6.565, 15.419], [8.266, 5.48, 16.485], [0.867, 3.437, 14.721], [2.752, 2.391, 17.525], [2.012, 4.955, 11.008], [1.766, 4.391, 12.432]]}, "structure_after_r2SCAN": {"cell_angstrom": [10.5, 10.5, 30.0], "elements": "Si Si Si Si O Si O O O O O O O O Si O Si O O O O Si Si O Si O Si Si O Si O Si O O Si O O Si Si O Si O O O Si O Si O O O O O O O O Si O O O Si O O O O O O Si O O O Si O O O O Hf Hf Hf O O Hf O Hf O Hf O O Hf O O Hf Hf O O Hf Hf O O Hf Hf O O O O Hf O O Hf O Hf O O Hf O O O O O O O Hf O O O O Hf Hf O O O O O Hf Hf O O O O O O O O Hf Hf O O O V Be Be O O O O O O O O V V O Be V O O O O V O Be O Be O O V Be O", "tags": "101101010100101010011001100100000010100100011100110111110010110101011110122222222111122111122121111111221112212121212212111211212211122212122222111111111111111111111111111111111", "positions_angstrom": [[4.701, 1.23, 11.037], [0.029, 0.477, 6.294], [4.334, 1.245, 13.977], [2.157, 2.171, 10.024], [0.359, 4.674, 5.655], [10.049, 3.414, 10.857], [9.82, 3.483, 7.677], [8.192, 1.016, 12.096], [0.684, 6.24, 7.865], [7.055, 9.066, 11.8], [0.181, 1.954, 5.643], [3.672, 9.9, 7.946], [1.493, 8.29, 12.0], [10.15, 7.222, 5.666], [4.513, 3.844, 9.587], [7.643, 7.976, 5.744], [10.328, 6.054, 9.251], [6.54, 6.491, 7.542], [8.519, 3.264, 5.374], [5.226, 2.69, 10.477], [9.317, 7.709, 18.345], [5.299, 6.483, 8.554], [2.772, 0.63, 7.345], [3.745, 9.602, 17.023], [8.3, 10.054, 11.417], [7.267, 3.893, 7.596], [9.726, 9.904, 8.815], [2.911, 9.533, 15.674], [4.418, 3.445, 8.045], [9.18, 8.419, 6.17], [9.658, 9.838, 5.495], [4.358, 3.107, 6.475], [4.987, 6.878, 5.463], [2.139, 1.494, 8.573], [8.964, 1.952, 13.22], [1.559, 10.446, 6.503], [5.177, 0.056, 10.023], [0.732, 6.16, 6.235], [6.57, 6.749, 5.954], [5.298, 8.013, 9.114], [3.713, 6.039, 6.126], [9.44, 8.628, 7.79], [3.912, 6.239, 7.73], [2.871, 3.724, 10.027], [4.354, 9.323, 9.318], [4.465, 8.354, 20.067], [8.556, 4.02, 8.551], [9.779, 0.637, 7.739], [5.126, 0.945, 12.563], [0.73, 0.504, 20.978], [2.232, 6.563, 5.733], [0.646, 2.277, 10.52], [5.295, 5.269, 9.67], [2.7, 6.315, 10.708], [8.684, 3.262, 9.968], [0.301, 8.628, 11.002], [7.074, 5.351, 5.303], [8.817, 5.601, 8.874], [9.614, 3.212, 12.384], [9.993, 3.36, 6.066], [4.072, 7.88, 12.499], [3.069, 1.294, 11.004], [3.708, 4.437, 5.778], [0.527, 9.668, 9.739], [3.584, 1.677, 6.386], [9.005, 10.359, 16.697], [7.146, 3.866, 5.972], [2.821, 1.746, 16.111], [3.148, 8.852, 10.237], [8.458, 10.163, 9.798], [2.936, 7.732, 11.404], [5.812, 2.971, 5.741], [9.44, 5.295, 19.212], [0.659, 6.905, 24.596], [7.663, 6.905, 24.589], [4.162, 0.286, 23.119], [5.912, 2.951, 24.219], [7.662, 0.288, 23.12], [5.912, 4.421, 22.826], [9.414, 6.95, 22.634], [9.411, 2.95, 24.226], [7.578, 0.414, 20.952], [3.948, 10.03, 18.948], [8.892, 2.668, 18.731], [10.009, 9.856, 15.111], [5.913, 6.949, 22.634], [9.412, 4.422, 22.835], [4.294, 4.948, 19.098], [7.125, 9.544, 18.719], [7.798, 8.218, 20.671], [6.657, 6.435, 15.756], [7.662, 5.536, 23.116], [7.658, 4.098, 24.646], [0.786, 5.78, 20.945], [0.662, 5.538, 23.122], [7.679, 4.144, 19.335], [4.283, 5.885, 20.959], [3.156, 5.178, 14.929], [0.912, 4.638, 19.158], [2.221, 1.906, 20.594], [5.851, 4.438, 15.208], [6.096, 5.975, 18.864], [2.408, 1.702, 22.637], [2.411, 9.674, 22.835], [9.357, 1.647, 20.328], [0.399, 8.215, 20.732], [0.482, 2.982, 20.366], [0.66, 0.288, 23.122], [5.914, 1.698, 22.636], [6.041, 7.137, 20.541], [2.408, 6.952, 22.638], [2.854, 3.642, 19.762], [4.162, 5.537, 23.118], [3.4, 2.518, 13.677], [4.164, 6.903, 24.592], [9.983, 7.741, 15.683], [9.411, 9.673, 22.83], [4.163, 4.096, 24.645], [4.062, 0.779, 20.982], [5.913, 9.67, 22.83], [5.955, 1.707, 20.489], [5.463, 0.815, 18.851], [7.63, 5.676, 20.981], [0.661, 1.656, 24.597], [7.26, 6.769, 13.865], [9.396, 6.908, 20.518], [2.412, 2.95, 24.222], [9.496, 10.129, 19.465], [7.66, 9.347, 24.647], [0.659, 9.348, 24.647], [2.49, 6.119, 18.974], [9.986, 0.992, 13.995], [2.343, 7.442, 20.493], [2.41, 8.201, 24.223], [4.162, 9.345, 24.646], [0.662, 4.098, 24.649], [2.669, 1.215, 18.716], [7.662, 1.655, 24.596], [4.719, 6.361, 16.311], [4.161, 1.654, 24.591], [2.412, 4.423, 22.833], [9.411, 1.701, 22.64], [5.912, 8.199, 24.219], [9.411, 8.199, 24.22], [7.361, 8.121, 16.607], [0.558, 5.778, 17.214], [7.036, 2.908, 16.977], [8.291, 9.105, 17.675], [8.068, 9.678, 20.106], [4.386, 4.784, 15.954], [5.628, 8.738, 14.384], [7.921, 2.633, 14.271], [5.645, 3.508, 19.61], [7.742, 2.913, 20.878], [1.359, 9.866, 15.721], [9.655, 9.286, 11.93], [5.439, 1.601, 15.122], [3.982, 3.941, 17.25], [7.0, 8.438, 13.474], [6.617, 2.875, 15.438], [8.223, 9.292, 14.184], [4.132, 8.605, 13.814], [9.684, 6.615, 16.914], [0.35, 4.803, 10.282], [3.608, 10.306, 14.332], [1.247, 3.285, 17.595], [10.264, 7.303, 10.236], [2.289, 3.908, 13.949], [2.101, 9.249, 19.524], [0.532, 9.646, 20.041], [3.118, 8.046, 14.973], [3.471, 6.634, 15.423], [8.277, 5.587, 16.571], [0.959, 3.499, 14.685], [2.753, 2.561, 17.479], [2.065, 4.985, 10.981], [1.848, 4.448, 12.406]]}, "run_times": ["melt and quench of 2 cells with the learned potential PET-MAD, 64 runs (177 atoms): 2,160 to 5,797 s each on 4 vCPUs (AMD EPYC, Intel Xeon).", "r²SCAN relaxation, 128 runs (177 atoms): 133 to 955 s each on 16 vCPUs (AMD EPYC, Intel Xeon).", "HSE06 single point, 4 runs (177 atoms): 702 to 1,275 s each on 16 vCPUs (AMD EPYC, Intel Xeon)."]}